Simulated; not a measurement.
{"formula": "BaNiS2", "space_group": "P4/nmm", "property": "electron–phonon coupling and superconductivity", "method": {"name": "An attempt at harmonic phonons and their coupling to the electrons by linear response in r²SCAN, without spin–orbit coupling, and then at the isotropic Eliashberg equations, with an assumed μ* of 0.13, the conventional value (arXiv:cond-mat/9604124), which we take at the phonons' root mean square energy", "program": "dft", "known_error": "In our tests on 39 superconductors it gave 0.3 to 5.5 times the measured transition temperature, and typically 1.3 times, on 20 its λ was typically 1.5 times the value inferred from experiment, and a few metals that hardly superconduct, or don't, got transitions of up to 12 K."}, "notes": ["The remaining notes are on the crystal's structure and ground state.", "Without a U, r²SCAN can turn an insulating sulfide or selenide with moments into a metal, as r²SCAN did GaV₄S₈ in our tests, though most such metals had no gap in HSE06 either.", "r²SCAN can give a metal moments that are too large, or that the real one lacks, and can choose the wrong order."], "caution": "Some of these results are doubtful; see the notes after them.", "values": {"electron_phonon_coupling_lambda": null, "superconducting_temperature_K": null}, "structure": {"origin_choice": 2, "cell": {"a": 4.489, "c": 8.887}, "sites": [["Ba", "2c", 0.25, 0.25, 0.3044], ["Ni", "2c", 0.25, 0.25, 0.9168], ["S", "2a", 0.75, 0.25, 0], ["S", "2c", 0.25, 0.25, 0.6579]], "relaxed_in": "r²SCAN", "starting_structure": "a measured one from the Crystallography Open Database"}, "measured": ["The measured resistivity is about 200 μΩ cm, in the basal plane, at 300 K, by a four-probe technique, on single crystals (Santos-Cottin et al., arXiv:1510.03458, 2015).", "The measured Sommerfeld coefficient is 2.15 mJ/K² per mole of formula units, below 8 K, by relaxation calorimetry, on single crystals (Santos-Cottin et al., arXiv:1510.03458, 2015).", "A measured resistivity includes scattering by defects, and in a magnet by spins.", "A measured coefficient includes the enhancement of the electrons' mass by phonons and by spin fluctuations."], "ground_state": {"method": "r²SCAN", "program": "dft", "energy_above_hull_meV_per_atom": 22, "magnetic_order": "antiferromagnetic"}, "notes_on_the_results": {"notes": ["No value is given. The ground state has moments, which a run in PBEsol didn't keep, and this calculation is of the crystal without them.", "It is a semimetal or a poor metal, with a plasma energy of 1.1 eV in r²SCAN, whose few carriers depend too much on the functional and the mesh. The run's numbers follow all the same. They may be far off.", "The DFT code relaxed the crystal again in r²SCAN, where its volume is 3.4% smaller and its cell's proportions change by 2%. Linear response gave its harmonic phonons and their coupling to the electrons, on a mesh that stands for a supercell 12 Å wide. The electrons' smearing of 0.4 eV, with which the phonons were calculated, can hide a weak charge-density wave. For the sums over the Fermi surface, the phonons and their coupling were interpolated onto a much denser mesh.", "Coupling: λ = 0.13, with 0.22 states per eV per atom at r²SCAN's Fermi level. The density of states is averaged over much less than 0.1 eV, and a mean over that range differs from it. The phonons that couple have a logarithmic mean of 17.5 meV and a root mean square of 22.1 meV, so λ⟨ω²⟩ = 65 meV². That product goes inversely as the mass of the atoms that move, so it weighs light atoms most, and compares the strength of scattering only between crystals of like masses. The highest phonon is 40.2 meV.", "Phonons under 18.5 meV give half of λ. By wavevector, the 7% of the zone that couples most strongly gives half. The three lowest of the 24 branches give 13%. By the atoms that move, Ba gives 0.03, Ni gives 0.05 and S gives 0.06.", "Transition: the isotropic Eliashberg equations give none down to 0.1 K with an assumed repulsion of μ* = 0.13, or even 0.10.", "The coupling makes the electrons 1 + λ = 1.13 times as heavy, and with that their heat capacity over the temperature is γ = 2.32 mJ/(mol K²) per formula unit. The bands alone give a plasma energy of E = 1.1 eV and a Fermi speed of v = 0.22 × 10⁶ m/s, in the mean over directions. With no isotropic transition, no gap, penetration depth or coherence length is given.", "With an eighth of the points on the mesh for the Fermi surface, λ comes out 3% higher. The density of states on the mesh for the Fermi surface is 5% above the converged one, so λ is probably about as much too high. The figure that is given for the states at the Fermi level is the converged one, and not the mesh's. The phonons' own mesh wasn't refined. At q = (0, 0, 0.5), q = (0.5, 0, 0.5) and q = (0.5, 0.5, 0.5) in the reciprocal axes of the cell that is given, where a distortion would double the primitive cell, the phonons are merely interpolated, so an instability there could be missed.", "The remaining notes are on the crystal's structure and ground state.", "In its magnetic order, a distortion strains the crystal by up to 0.3%, which is averaged out in the structure that is given."]}, "run_times": {"this_property": ["r²SCAN single point, 2 runs (8 atoms): 6 s (75 k-points) and 16 s (512 k-points) on 4 vCPUs (AMD EPYC).", "r²SCAN relaxation (8 atoms, 216 k-points, 6 steps): 21 s on 4 vCPUs (AMD EPYC).", "r²SCAN DFPT electron–phonon coupling with its ground state, Boltzmann resistivity and Eliashberg equations (8 atoms, 216 k-points, 8-point q-mesh, 4,096-point fine k- and q-mesh): 17 min on 60 vCPUs (Intel Xeon).", "Together these used 17 vCPU-hours."]}}